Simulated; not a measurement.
{"material": "amorphous Ti₀.₉Sc₀.₁O₁.₉₅ on monolayer WSe₂", "family": "amorphous insulators on monolayer channels", "design": {"channel": "WSe2", "host": "Ti", "guest": "Sc", "share": 0.1, "nitrogen": 0}, "what": "one periodic stack of amorphous Ti₀.₉Sc₀.₁O₁.₉₅ and monolayer WSe₂, with two interfaces", "formula": "Sc4Ti38W12H8O86Se24", "method": "A stack is periodic, with one perfect trigonal prismatic sheet of 12 formula units between the two faces of a film of the insulator. The film was melted and quenched alone by the learned potential PET-MAD, with every mass set to 25 u, and four hydrogens on each face, which extra anions balance (two H₂O in an oxide). Restraints kept it within 21 Å, the anions apart, and each hydrogen on an anion near its face. That potential, with D3's dispersion, laid the sheet on the film and set the stack's height. Then r²SCAN+rVV10 relaxed its atoms for up to about eight steps at Γ, and r²SCAN at one other k-point lined up the sheet and the film's middle by the potentials at their atoms. The insulator's edges are medians over 6 cells of the glass alone, which PET-MAD quenched and r²SCAN relaxed. They are from PBE0 with 1/ε∞ of exact exchange, in one snapshot of PET-MAD's zero-point and 300 K vibrations. The sheet is cut from the 2H crystal, as r²SCAN+rVV10 relaxes that. Its edges are the free sheet's in HSE06, each moved as spin–orbit coupling moves r²SCAN's. The code is our DFT code, but for the crystal, the spin–orbit shifts and the glass's ε∞, which are VASP's.", "check_against_measurements": {"summary": "This method failed its check, against 20 barriers for holes by photoemission on MoS₂ and WS₂ of one or more layers. A change of insulator was 1.31 eV off (root mean square), where 0.5 was allowed and predicting no change gives 1.28. The values were 1.0 eV off, and the worst, one each of TiO₂ and ZnO, 2.5 eV. Three changes of channel on silica were 0.95 eV off, against 0.57. Six conduction edges by internal photoemission were from 0.4 eV too low to 1.4 eV too high. These figures are from before hydrogen was tethered to the anions in the melt. The channel's gap, which the barrier for electrons subtracts, is unchecked, as are the density, the permittivity and the bonds.", "properties": {}}, "caveats": ["The barriers rest on the dipoles of the film's faces, which the potential and the assumed amount of hydrogen set, and the standard errors leave that out. The potential feels no long-range field, and nothing keeps a film unpolarised. So a stack's barriers are for the film's middle, between faces whose own can differ by 2 eV. An insulator that is grown on a sheet may meet it quite differently, and its screening of the sheet's gap isn't included.", "A stack has a gap if r²SCAN gives it over 0.3 eV at its one k-point. The others are averaged in, and the mean is unsound if they are the majority.", "By our own rule, a cell is partly crystallised if its cations' strongest Bragg peak is over half a perfect crystal's. Glassy ones have 0.15 to 0.4 of it, and some lie between.", "The hybrid's gaps of these glasses can miss those of real films by about 2 eV either way. Silica's is 9.9 eV against a measured 8.9 (Afanas'ev and Stesmans, 2000).", "The quick quench leaves defects in some films, such as molecules of water, or silicon with under four anions."], "this_stack": {"electron_barrier_ev": -0.164, "hole_barrier_ev": 3.164, "r2scan_gap_at_one_k_point_ev": 1.305}, "mean_of_all_stacks": {"electron_barrier_ev": -0.298, "hole_barrier_ev": 3.301, "percent_with_a_gap": 100.0}, "partly_crystallised": false, "strongest_bragg_peak_of_the_cations": 0.202, "closest_pair_across_without_hydrogen": {"atoms": "Se–O", "angstrom": 3.04}, "hydrogens_on_no_anion": 0, "quench_ps": 14.1, "structure_from_learned_potential": {"lattice_angstrom": [[11.424, 0.0, 0.0], [-5.712, 9.894, 0.0], [0.0, 0.0, 26.242]], "sites_fractional": [["W", 0.1633, 0.6528, 0.0652], ["Se", 0.8309, 0.319, 0.0016], ["Se", 0.8301, 0.32, 0.1285], ["W", 0.3305, 0.9859, 0.065], ["Se", 0.9977, 0.6518, 0.001], ["Se", 0.9965, 0.6526, 0.1282], ["W", 0.1641, 0.1519, 0.0652], ["Se", 0.8303, 0.8191, 0.0013], ["Se", 0.831, 0.8172, 0.1263], ["W", 0.3307, 0.4863, 0.0651], ["Se", 0.9954, 0.1511, 0.0032], ["Se", 0.9965, 0.1519, 0.1284], ["W", 0.4974, 0.8194, 0.0654], ["Se", 0.1634, 0.486, 0.0022], ["Se", 0.1638, 0.4863, 0.1284], ["W", 0.4975, 0.3195, 0.0648], ["Se", 0.1645, 0.9862, 0.0012], ["Se", 0.1633, 0.985, 0.1281], ["W", 0.6627, 0.651, 0.0643], ["Se", 0.3299, 0.3192, 0.0018], ["Se", 0.3306, 0.3193, 0.1282], ["W", 0.8288, 0.9848, 0.0652], ["Se", 0.4963, 0.6529, 0.0016], ["Se", 0.4978, 0.6526, 0.1284], ["W", 0.6637, 0.1529, 0.0651], ["Se", 0.3308, 0.8188, 0.0022], ["Se", 0.3303, 0.8196, 0.1285], ["W", 0.8301, 0.486, 0.0646], ["Se", 0.4974, 0.1526, 0.0016], ["Se", 0.4968, 0.1528, 0.1284], ["W", 0.9982, 0.8185, 0.0641], ["Se", 0.6637, 0.4853, 0.0009], ["Se", 0.6636, 0.486, 0.1282], ["W", 0.9965, 0.3197, 0.0654], ["Se", 0.6634, 0.9857, 0.0018], ["Se", 0.6635, 0.986, 0.1287], ["O", 0.555, 0.3252, 0.3387], ["O", 0.0451, 0.6055, 0.7821], ["O", 0.123, 0.835, 0.5], ["Ti", 0.4352, 0.9695, 0.7539], ["O", 0.4962, 0.2049, 0.6302], ["Ti", 0.2493, 0.6174, 0.7742], ["O", 0.2541, 0.8236, 0.8836], ["O", 0.2343, 0.51, 0.8283], ["O", 0.43, 0.7817, 0.2553], ["Ti", 0.9551, 0.6966, 0.8021], ["O", 0.7775, 0.0382, 0.4138], ["O", 0.5525, 0.4699, 0.6185], ["O", 0.4241, 0.6306, 0.6404], ["O", 0.9581, 0.6083, 0.6684], ["O", 0.1382, 0.8509, 0.6378], ["O", 0.2382, 0.1427, 0.7212], ["Ti", 0.5927, 0.979, 0.4134], ["O", 0.5855, 0.1512, 0.7376], ["Ti", 0.111, 0.6546, 0.5002], ["Ti", 0.8121, 0.1326, 0.5562], ["Sc", 0.0509, 0.3729, 0.4527], ["Ti", 0.9905, 0.82, 0.4555], ["Ti", 0.7232, 0.5284, 0.6282], ["O", 0.3203, 0.0925, 0.3635], ["Ti", 0.3848, 0.322, 0.5935], ["O", 0.8572, 0.3368, 0.7136], ["O", 0.6145, 0.6351, 0.7316], ["Ti", 0.652, 0.7934, 0.5067], ["O", 0.5263, 0.3286, 0.5344], ["O", 0.7296, 0.7496, 0.5567], ["Ti", 0.4381, 0.9093, 0.5332], ["Ti", 0.6933, 0.7344, 0.399], ["O", 0.5173, 0.7915, 0.5485], ["O", 0.8883, 0.353, 0.4174], ["O", 0.3825, 0.4896, 0.5513], ["Sc", 0.3363, 0.0037, 0.6293], ["O", 0.545, 0.5618, 0.3693], ["O", 0.7127, 0.6053, 0.2822], ["O", 0.827, 0.8331, 0.4533], ["O", 0.0555, 0.2088, 0.4184], ["O", 0.3427, 0.9527, 0.7015], ["Ti", 0.5223, 0.2507, 0.4015], ["O", 0.0867, 0.045, 0.3487], ["O", 0.6887, 0.4398, 0.6988], ["Ti", 0.1515, 0.149, 0.6664], ["O", 0.9995, 0.2383, 0.8009], ["O", 0.3331, 0.823, 0.604], ["O", 0.1901, 0.5401, 0.6063], ["O", 0.3122, 0.6086, 0.3475], ["O", 0.8247, 0.071, 0.7254], ["O", 0.0619, 0.8132, 0.3956], ["Ti", 0.1593, 0.6949, 0.6258], ["O", 0.793, 0.6436, 0.3845], ["Ti", 0.9107, 0.0552, 0.4556], ["O", 0.8416, 0.4803, 0.3399], ["O", 0.9441, 0.1974, 0.5012], ["O", 0.7522, 0.8374, 0.3433], ["O", 0.3814, 0.0385, 0.5493], ["Ti", 0.7073, 0.9935, 0.6748], ["O", 0.5477, 0.8827, 0.7159], ["O", 0.4872, 0.3515, 0.7756], ["O", 0.3813, 0.2712, 0.4361], ["O", 0.0072, 0.7758, 0.863], ["O", 0.2457, 0.8387, 0.3166], ["O", 0.2768, 0.2509, 0.5295], ["O", 0.5798, 0.1304, 0.4056], ["Ti", 0.6987, 0.4814, 0.4987], ["O", 0.243, 0.12, 0.6099], ["Ti", 0.8921, 0.4386, 0.5634], ["O", 0.6833, 0.8254, 0.6561], ["O", 0.3435, 0.7956, 0.7893], ["O", 0.5786, 0.5417, 0.4821], ["Ti", 0.3652, 0.7778, 0.3191], ["O", 0.5789, 0.7691, 0.4381], ["Ti", 0.6787, 0.51, 0.3403], ["Ti", 0.6371, 0.5007, 0.754], ["Ti", 0.6683, 0.2549, 0.6847], ["Ti", 0.3598, 0.6259, 0.5743], ["O", 0.8894, 0.6129, 0.4716], ["Ti", 0.956, 0.2457, 0.7348], ["Ti", 0.5887, 0.2249, 0.5673], ["O", 0.7778, 0.5715, 0.7997], ["O", 0.3694, 0.0559, 0.7988], ["Ti", 0.1359, 0.9065, 0.3381], ["Ti", 0.8984, 0.5087, 0.4123], ["O", 0.7828, 0.8731, 0.2393], ["Ti", 0.3358, 0.1887, 0.7815], ["O", 0.8307, 0.7222, 0.6422], ["Ti", 0.5334, 0.7158, 0.6964], ["O", 0.2947, 0.4566, 0.4464], ["O", 0.621, 0.0788, 0.5496], ["O", 0.2803, 0.7033, 0.5186], ["O", 0.1823, 0.6435, 0.6924], ["O", 0.1138, 0.298, 0.9053], ["O", 0.2698, 0.3314, 0.3529], ["O", 0.0371, 0.6312, 0.5712], ["Ti", 0.1537, 0.3267, 0.8379], ["Sc", 0.1794, 0.0378, 0.5317], ["O", 0.2423, 0.2342, 0.8258], ["O", 0.7362, 0.364, 0.6156], ["Sc", 0.2346, 0.4783, 0.6736], ["Ti", 0.3929, 0.3979, 0.4863], ["Ti", 0.8229, 0.7909, 0.2898], ["Ti", 0.9987, 0.524, 0.7184], ["O", 0.9025, 0.2945, 0.588], ["O", 0.7853, 0.5517, 0.5608], ["O", 0.0783, 0.0195, 0.4592], ["O", 0.7609, 0.9729, 0.5093], ["O", 0.9982, 0.8312, 0.2909], ["O", 0.9929, 0.9482, 0.5598], ["O", 0.0845, 0.5889, 0.431], ["O", 0.3652, 0.5929, 0.7346], ["Ti", 0.9906, 0.8074, 0.678], ["Ti", 0.8494, 0.8771, 0.6008], ["O", 0.1031, 0.4401, 0.7362], ["Ti", 0.1872, 0.1726, 0.3918], ["O", 0.8266, 0.0336, 0.6081], ["O", 0.7464, 0.3368, 0.5195], ["O", 0.5097, 0.892, 0.3557], ["O", 0.9913, 0.807, 0.7476], ["O", 0.4698, 0.9238, 0.4678], ["O", 0.0237, 0.4631, 0.5134], ["O", 0.0672, 0.2476, 0.683], ["O", 0.9985, 0.9719, 0.6629], ["O", 0.2918, 0.3438, 0.644], ["O", 0.675, 0.4001, 0.4298], ["Ti", 0.3602, 0.4985, 0.378], ["O", 0.6681, 0.1173, 0.6482], ["H", 0.5216, 0.8019, 0.2497], ["H", 0.8116, 0.8764, 0.2044], ["H", 0.8266, 0.393, 0.3294], ["H", 0.357, 0.1382, 0.3314], ["H", 0.1007, 0.8057, 0.8747], ["H", 0.289, 0.819, 0.8498], ["H", 0.0944, 0.2106, 0.9176], ["H", 0.3203, 0.9103, 0.8967]]}, "structure_after_r2scan": {"lattice_angstrom": [[11.424, 0.0, 0.0], [-5.712, 9.894, 0.0], [0.0, 0.0, 26.242]], "sites_fractional": [["W", 0.1707, 0.6022, 0.0635], ["Se", 0.8377, 0.269, 0.9991], ["Se", 0.8365, 0.2685, 0.1265], ["W", 0.3371, 0.9348, 0.0627], ["Se", 0.0043, 0.6015, 0.9992], ["Se", 0.0032, 0.602, 0.1266], ["W", 0.1712, 0.1014, 0.0629], ["Se", 0.8369, 0.7679, 0.9987], ["Se", 0.8374, 0.7671, 0.126], ["W", 0.3371, 0.435, 0.0634], ["Se", 0.0034, 0.1013, 1.0], ["Se", 0.0037, 0.1013, 0.1262], ["W", 0.503, 0.768, 0.0629], ["Se", 0.1716, 0.4367, 0.0001], ["Se", 0.1705, 0.4354, 0.1272], ["W", 0.5035, 0.2683, 0.0627], ["Se", 0.171, 0.935, 0.9989], ["Se", 0.1704, 0.9345, 0.1264], ["W", 0.6704, 0.6015, 0.0626], ["Se", 0.3368, 0.2687, 0.9992], ["Se", 0.3373, 0.2678, 0.1267], ["W", 0.8358, 0.9336, 0.0627], ["Se", 0.503, 0.6012, 0.9993], ["Se", 0.5043, 0.6021, 0.1268], ["W", 0.6703, 0.1022, 0.0625], ["Se", 0.3367, 0.7678, 0.9994], ["Se", 0.3372, 0.7691, 0.1268], ["W", 0.837, 0.4351, 0.0628], ["Se", 0.5033, 0.1016, 0.9988], ["Se", 0.5037, 0.1017, 0.1263], ["W", 0.004, 0.7685, 0.0624], ["Se", 0.6704, 0.4349, 0.999], ["Se", 0.6701, 0.4348, 0.1264], ["W", 0.0039, 0.2695, 0.0631], ["Se", 0.6696, 0.9345, 0.9991], ["Se", 0.6691, 0.9354, 0.126], ["O", 0.5583, 0.3563, 0.3412], ["O", 0.0215, 0.5943, 0.787], ["O", 0.1161, 0.8466, 0.5003], ["Ti", 0.4271, 0.9827, 0.7582], ["O", 0.4878, 0.215, 0.6319], ["Ti", 0.2454, 0.6298, 0.7701], ["O", 0.2626, 0.8775, 0.8863], ["O", 0.2173, 0.5107, 0.8227], ["O", 0.416, 0.7984, 0.2551], ["Ti", 0.9436, 0.6967, 0.8059], ["O", 0.783, 0.0484, 0.411], ["O", 0.5575, 0.4781, 0.618], ["O", 0.4258, 0.6312, 0.6374], ["O", 0.9486, 0.6089, 0.6677], ["O", 0.1355, 0.8586, 0.6409], ["O", 0.2279, 0.1524, 0.7271], ["Ti", 0.6084, 0.019, 0.4073], ["O", 0.5863, 0.1571, 0.7425], ["Ti", 0.1069, 0.6716, 0.501], ["Ti", 0.8218, 0.1458, 0.5528], ["Sc", 0.0601, 0.3917, 0.4523], ["Ti", 0.9778, 0.8242, 0.4566], ["Ti", 0.7304, 0.541, 0.6306], ["O", 0.3451, 0.1251, 0.3791], ["Ti", 0.4052, 0.3073, 0.5992], ["O", 0.8507, 0.3425, 0.7158], ["O", 0.6107, 0.647, 0.7306], ["Ti", 0.6516, 0.8096, 0.507], ["O", 0.5437, 0.3189, 0.5424], ["O", 0.7283, 0.7625, 0.5564], ["Ti", 0.4401, 0.9257, 0.5259], ["Ti", 0.6941, 0.7608, 0.3963], ["O", 0.5193, 0.8159, 0.5489], ["O", 0.8903, 0.3624, 0.4193], ["O", 0.3523, 0.5292, 0.5391], ["Sc", 0.3365, 0.0024, 0.6306], ["O", 0.5439, 0.5911, 0.365], ["O", 0.706, 0.6242, 0.2786], ["O", 0.8228, 0.8476, 0.4521], ["O", 0.0688, 0.22, 0.417], ["O", 0.3383, 0.9754, 0.7058], ["Ti", 0.524, 0.2744, 0.4016], ["O", 0.1223, 0.0706, 0.3428], ["O", 0.6802, 0.4448, 0.7033], ["Ti", 0.1548, 0.1537, 0.6674], ["O", 0.0013, 0.2375, 0.7918], ["O", 0.3305, 0.819, 0.6132], ["O", 0.1818, 0.5505, 0.6139], ["O", 0.3059, 0.6339, 0.3482], ["O", 0.8125, 0.0826, 0.718], ["O", 0.045, 0.821, 0.3955], ["Ti", 0.1541, 0.701, 0.633], ["O", 0.7786, 0.6575, 0.3887], ["Ti", 0.9199, 0.0695, 0.4546], ["O", 0.841, 0.5054, 0.3434], ["O", 0.9567, 0.2143, 0.4997], ["O", 0.7564, 0.858, 0.3377], ["O", 0.3602, 0.0213, 0.5495], ["Ti", 0.6895, 0.0021, 0.6701], ["O", 0.5357, 0.8889, 0.7115], ["O", 0.4747, 0.3636, 0.7779], ["O", 0.3799, 0.3054, 0.4343], ["O", 0.0051, 0.7773, 0.8653], ["O", 0.2535, 0.8764, 0.3198], ["O", 0.3006, 0.2716, 0.5353], ["O", 0.6038, 0.1696, 0.3947], ["Ti", 0.6912, 0.4742, 0.5061], ["O", 0.2393, 0.1129, 0.6123], ["Ti", 0.9133, 0.4533, 0.5676], ["O", 0.6773, 0.8366, 0.6543], ["O", 0.3424, 0.8048, 0.79], ["O", 0.5639, 0.5287, 0.4931], ["Ti", 0.365, 0.8035, 0.3195], ["O", 0.5709, 0.7631, 0.4414], ["Ti", 0.6774, 0.5385, 0.3385], ["Ti", 0.6269, 0.5117, 0.7568], ["Ti", 0.6695, 0.2692, 0.692], ["Ti", 0.3546, 0.6572, 0.5766], ["O", 0.8915, 0.6241, 0.4748], ["Ti", 0.9558, 0.2521, 0.7283], ["Ti", 0.6237, 0.2374, 0.5785], ["O", 0.7622, 0.5811, 0.8037], ["O", 0.3647, 0.0698, 0.8032], ["Ti", 0.1144, 0.9077, 0.3359], ["Ti", 0.8905, 0.5139, 0.4157], ["O", 0.7921, 0.8996, 0.2295], ["Ti", 0.325, 0.2003, 0.7871], ["O", 0.8269, 0.7325, 0.6447], ["Ti", 0.5276, 0.7242, 0.6942], ["O", 0.2844, 0.4753, 0.4418], ["O", 0.6298, 0.0929, 0.548], ["O", 0.2843, 0.7401, 0.518], ["O", 0.1737, 0.6749, 0.704], ["O", 0.055, 0.2997, 0.8986], ["O", 0.2762, 0.3618, 0.3469], ["O", 0.0446, 0.6478, 0.5728], ["Ti", 0.1363, 0.3307, 0.8377], ["Sc", 0.1752, 0.0407, 0.534], ["O", 0.2337, 0.2432, 0.833], ["O", 0.7494, 0.3782, 0.623], ["Sc", 0.2395, 0.4696, 0.6704], ["Ti", 0.38, 0.4204, 0.4903], ["Ti", 0.8148, 0.8098, 0.2816], ["Ti", 0.9913, 0.5327, 0.7209], ["O", 0.9096, 0.3003, 0.591], ["O", 0.7914, 0.5609, 0.5647], ["O", 0.0646, 0.023, 0.4655], ["O", 0.7679, 0.9897, 0.5074], ["O", 0.9823, 0.8323, 0.2883], ["O", 0.9918, 0.9601, 0.5649], ["O", 0.0812, 0.6006, 0.4333], ["O", 0.3579, 0.5993, 0.7307], ["Ti", 0.988, 0.817, 0.6809], ["Ti", 0.8442, 0.8867, 0.6032], ["O", 0.097, 0.4488, 0.7275], ["Ti", 0.2144, 0.2125, 0.3869], ["O", 0.8174, 0.0419, 0.607], ["O", 0.7667, 0.3491, 0.5253], ["O", 0.5171, 0.9108, 0.3539], ["O", 0.989, 0.8059, 0.7501], ["O", 0.4887, 0.96, 0.4617], ["O", 0.0365, 0.4784, 0.5158], ["O", 0.0683, 0.2534, 0.6771], ["O", 0.9941, 0.9789, 0.6668], ["O", 0.3026, 0.3407, 0.6457], ["O", 0.6801, 0.4119, 0.4374], ["Ti", 0.3606, 0.527, 0.3766], ["O", 0.6424, 0.1272, 0.6452], ["H", 0.5039, 0.8206, 0.2423], ["H", 0.855, 0.9568, 0.2037], ["H", 0.8319, 0.4262, 0.3266], ["H", 0.3598, 0.1043, 0.3445], ["H", 0.1012, 0.8186, 0.8774], ["H", 0.2864, 0.8312, 0.8604], ["H", 0.0189, 0.2165, 0.918], ["H", 0.3064, 0.9691, 0.8729]]}, "definitions": "The barrier for holes is the channel's valence edge less the insulator's, and that for electrons is the insulator's conduction edge less the channel's. By our own rule, the glass's valence edge passes over one filled level for every 20 anions, which in oxides usually puts it 0.2 to 0.7 eV under the highest, and with nitrogen can put it further. Its conduction edge passes over up to as many empty levels that are spread over fewer than ten atoms.", "run_times": ["r²SCAN and HSE06 on the channel in our DFT code, 2 runs (3 to 12 atoms): 24 to 45 s each on 16 vCPUs (AMD EPYC, Intel Xeon).", "melt, quench and vibrations of the glass with PET-MAD, 6 runs (106 atoms): 1,578 to 1,669 s each on 4 vCPUs (AMD EPYC).", "r²SCAN relaxation of the glass in our DFT code, 6 runs (106 atoms): 140 to 824 s each on 16 vCPUs (AMD EPYC, Intel Xeon).", "levels of the glass in our DFT code, once with HSE06 and twice with dielectric-dependent PBE0, 6 runs (106 atoms): 296 to 1,146 s each on 16 vCPUs (AMD EPYC, Intel Xeon).", "melt and quench of the film with PET-MAD, 16 runs (136 atoms): 1,655 to 2,268 s each on 4 vCPUs (AMD EPYC).", "relaxation of the sheet on the film with PET-MAD and D3, 16 runs (172 atoms): 374 to 688 s each on 4 vCPUs (AMD EPYC, Intel Xeon).", "r²SCAN+rVV10 relaxation of the stack in our DFT code, 16 runs (172 atoms): 77 to 213 s each on 16 vCPUs (AMD EPYC, Intel Xeon)."]}